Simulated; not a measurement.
{"formula": "MnSiO3", "space_group": "P-1", "property": "lattice thermal conductivity", "of": {"temperature_K": 300}, "method": {"name": "the phonons' Boltzmann equation with three-phonon, four-phonon and isotope scattering but none by spins, and wave-like tunnelling between branches, on forces from r²SCAN+U", "program": "The DFT code, phono3py 4.13 and FourPhonon 1.3, with our own scripts for the force constants", "known_error": "In our test of r²SCAN near 300 K on 44 crystals that are bonded in three dimensions, it lay typically 13% above single crystals' measured values and 50% above polycrystals', and one in ten was off by a factor of 2. None of those was a metal or a magnet, or held hydrogen."}, "notes": ["The conductivity is a mean over directions, for the perfect lattice as it is at 0 K, whether or not that survives to this temperature.", "The force constants were fitted to the forces in 142 randomly displaced supercells, with Born charges found by perturbation theory with PBEsol+U, on the crystal as relaxed in that, with a U of 3.9 eV on Mn.", "The strongest bonds set the cubic forces' share, which says little of a loosely held atom.", "The carriers' medians are weighted by the heat that each mode carries, and that of the free path needn't be the product of the other two. These medians follow whichever modes still carry the heat, so more scattering can raise them.", "Branches are counted from the lowest at each wavevector.", "The phonons' mesh has 75 wavevectors, and a listed mode's share of the heat is that of all its equivalent wavevectors together. The modes nearest Γ also stand for the longer waves that the mesh misses, so their shares, and those of the lowest frequencies, depend on the mesh.", "Tunnelling between branches is in the conductivity, and is left out of the shares of the heat and of the medians.", "The grains' walls are taken to scatter every phonon. The values by axis within one grain have the bulk crystal's tunnelling.", "An element's sites are numbered in the order in which the structure lists them.", "The heat capacity and the diffusivity too are the vibrations' alone.", "Wavevectors q are in the reciprocal axes of the conventional cell.", "The remaining notes are on the crystal's structure and ground state.", "In our tests on oxides of divalent Mn or Ni, the gap in r²SCAN with a U was mostly too narrow, by up to 1.8 eV.", "r²SCAN+U can choose the wrong magnetic order, or give one to a crystal that really has none."], "caution": "The crystal's structure or ground state is in some doubt; see the notes after the results.", "values": {"conductivity_W_per_m_K": 2.1, "conductivity_by_axis_W_per_m_K": {"a": 2.0, "b": 1.9, "c": 2.0}, "principal_conductivities_W_per_m_K": [1.7, 1.9, 2.6], "isotopically_pure_conductivity_W_per_m_K": 2.1, "conductivity_in_100_nm_grains_W_per_m_K": 1.8, "conductivity_by_axis_within_one_100_nm_grain_W_per_m_K": {"a": 1.6, "b": 1.6, "c": 1.9}, "frequency_below_which_heat_is_carried_in_100_nm_grains_cm-1": {"50%": 64, "90%": 292}, "percent_of_heat_by_the_lowest_three_branches_in_100_nm_grains": 57, "lattice_thermal_diffusivity_mm2_per_s": 0.85, "isochoric_heat_capacity_MJ_per_m3_K": 2.44, "heat_carriers": {"median_free_path_nm": 16, "median_speed_km_per_s": 2.8, "median_lifetime_ps": 4.3, "percent_of_heat_capacity_that_carries_half_the_heat": 0.49}, "frequency_below_which_heat_is_carried_cm-1": {"50%": 55, "90%": 230}, "percent_of_heat_by_frequency_cm-1": {"0 to 50": 42, "50 to 100": 34, "100 to 150": 7, "150 to 200": 5, "200 to 250": 3, "250 to 300": 1, "300 to 350": 1, "350 to 400": 1, "400 to 450": 1, "450 to 500": 1, "over 500": 4}, "percent_of_heat_by_branch": {"1": 30, "2": 26, "3": 9, "4": 4, "5": 3, "6": 1, "7 to 150": 27}, "modes_that_carry_the_most_heat": [{"branch": 1, "at": "q = (0, 1/5, 0)", "equivalent_wavevectors": 2, "frequency_cm-1": 29, "speed_km_per_s": 3.4, "lifetime_ps": 33, "percent_of_heat": 8.8}, {"branch": 1, "at": "q = (1/5, 0, 0)", "equivalent_wavevectors": 2, "frequency_cm-1": 31, "speed_km_per_s": 3.2, "lifetime_ps": 27, "percent_of_heat": 7.8}, {"branch": 2, "at": "q = (0, 1/5, 0)", "equivalent_wavevectors": 2, "frequency_cm-1": 34, "speed_km_per_s": 3.3, "lifetime_ps": 16, "percent_of_heat": 4.0}, {"branch": 2, "at": "q = (0, 1/5, −1/3)", "equivalent_wavevectors": 2, "frequency_cm-1": 41, "speed_km_per_s": 3.3, "lifetime_ps": 13, "percent_of_heat": 3.8}, {"branch": 2, "at": "q = (1/5, 0, 0)", "equivalent_wavevectors": 2, "frequency_cm-1": 32, "speed_km_per_s": 3.1, "lifetime_ps": 13, "percent_of_heat": 3.6}, {"branch": 3, "at": "q = (1/5, 0, 0)", "equivalent_wavevectors": 2, "frequency_cm-1": 64, "speed_km_per_s": 4.8, "lifetime_ps": 4.3, "percent_of_heat": 2.8}, {"branch": 2, "at": "q = (0, 0, 1/3)", "equivalent_wavevectors": 2, "frequency_cm-1": 35, "speed_km_per_s": 3.0, "lifetime_ps": 9.0, "percent_of_heat": 2.2}, {"branch": 1, "at": "q = (0, 1/5, −1/3)", "equivalent_wavevectors": 2, "frequency_cm-1": 31, "speed_km_per_s": 2.6, "lifetime_ps": 12, "percent_of_heat": 2.1}], "heat_capacity_weighted_anharmonic_linewidth_percent_of_frequency": 3.0, "cubic_forces_at_classical_thermal_displacements_percent_of_harmonic": 14, "four_phonon_percent_of_heat_carrying_phonons_scattering": 11, "tunnelling_percent_of_conductivity": 36}, "structure": {"cell": {"a": 6.706, "b": 7.642, "c": 11.86, "alpha": 105.6, "beta": 92.3, "gamma": 94.4}, "sites": [["Mn", "2i", 0.0285, 0.1229, 0.1467], ["Mn", "2i", 0.1296, 0.316, 0.4455], ["Mn", "2i", 0.1851, 0.5089, 0.7292], ["Mn", "2i", 0.2004, 0.6986, 0.0278], ["Mn", "2i", 0.3464, 0.9657, 0.2925], ["Si", "2i", 0.1507, 0.076, 0.6538], ["Si", "2i", 0.2456, 0.2545, 0.9091], ["Si", "2i", 0.2989, 0.5486, 0.2662], ["Si", "2i", 0.3628, 0.7404, 0.5335], ["Si", "2i", 0.4967, 0.2237, 0.1226], ["O", "2i", 0.0426, 0.0441, 0.3187], ["O", "2i", 0.0587, 0.1544, 0.9587], ["O", "2i", 0.1063, 0.2515, 0.6107], ["O", "2i", 0.11, 0.4053, 0.2689], ["O", "2i", 0.1858, 0.4511, 0.9032], ["O", "2i", 0.1954, 0.5995, 0.5658], ["O", "2i", 0.2603, 0.6961, 0.1951], ["O", "2i", 0.2664, 0.7982, 0.8704], ["O", "2i", 0.2824, 0.9449, 0.5589], ["O", "2i", 0.2984, 0.1398, 0.7765], ["O", "2i", 0.339, 0.0696, 0.1435], ["O", "2i", 0.3897, 0.6762, 0.3932], ["O", "2i", 0.4196, 0.23, 0.3997], ["O", "2i", 0.4481, 0.2587, 0.9927], ["O", "2i", 0.484, 0.4265, 0.2161]], "relaxed_in": "r²SCAN+U (U = 1.7 eV on Mn)", "starting_structure": "a measured one from the Crystallography Open Database"}, "ground_state": {"method": "r²SCAN+U", "program": "dft", "energy_above_hull_meV_per_atom": 0, "magnetic_order": "ferrimagnetic", "kind_of_order_is_decided_in_this_method": false}, "notes_on_the_results": {"notes": ["The direction of the lowest principal value lies 31° from b.", "The forces are those of the ferrimagnetic state that was calculated, at 0 K. Its spins then have less symmetry than the crystal, so the fit averages the force constants over their domains, and misses the harmonic forces by 0.4%. Heat that the spins carry is left out, and so is their scattering of phonons. That scattering would lower the lattice's part, above all where the spins are disordered. In our test at 300 K, MnF₂, MnO and MnTe, and NiO and Fe₂O₃ with a U, came out at 0.7 to 1.4 times their measured conductivities, but Cr₂O₃ at 3.4 times.", "The conductivity would be 9% higher without four-phonon scattering, and unchanged in the relaxation-time approximation.", "Our own correction for the longest sound waves, which phono3py's mesh samples poorly, gives 14% of the conductivity.", "Tunnelling isn't calculated again for the mean values without four-phonon scattering, with one isotope of each element and in grains, but is held at 0.74 W/(m K).", "By the fitted force constants, the lowest optical mode at Γ is 62 cm⁻¹, with 64% of its kinetic energy on Mn (29% on Mn4 and 22% on Mn5), 25% on O and 10% on Si; and the lowest mode of the waves that double the cell, at q = (0, 0, 1/2), is 39 cm⁻¹, with 53% of its kinetic energy on Mn (19% on Mn5 and 16% on Mn2), 32% on O and 14% on Si. Under 40 cm⁻¹ the fit can be off by tens of cm⁻¹, and can hide a weak instability.", "A separate calculation of its harmonic spectrum, by frozen waves, found no imaginary mode at its own wavevectors.", "The remaining notes are on the crystal's structure and ground state.", "The magnetic order is undecided, since the lowest states are too close to rank with confidence.", "The gap depends on the order: in r²SCAN+U and on the same k-points, another state, with opposed spins and no net moment, has a gap that is 0.08 eV wider."]}, "run_times": {"this_property": ["Drawing of randomly displaced supercells: 10 s on 4 vCPUs (AMD EPYC).", "r²SCAN+U single point, 39 runs (spin-polarised): from 23 s (250 atoms, 1 k-point) to 4.6 min (250 atoms, 6 k-points) on 16 vCPUs, summing to 52 min.", "r²SCAN+U single point, 77 runs (spin-polarised): from 46 s (150 atoms, 2 k-points) to 7.4 min (200 atoms, 2 k-points) on 4 vCPUs, summing to 3.0 h.", "r²SCAN+U single point, 30 runs (spin-polarised): from 4 s (150 atoms, 2 k-points) to 8 s (250 atoms, 6 k-points) on one H100 GPU, summing to 2.2 min.", "PBEsol+U single point (50 atoms, 18 k-points, spin-polarised): 1.9 min on 4 vCPUs (Intel Xeon Platinum 8488C).", "PBEsol+U single point (50 atoms, 84 k-points, spin-polarised): 5 s on one H100 GPU.", "PBEsol+U relaxation (50 atoms, 18 k-points, spin-polarised, 6 steps): 5 s on one H100 GPU.", "PBEsol+U single point with band energies, 3 runs (50 atoms, 84 k-points, spin-polarised): from 89 s (bands at 15 k-points) to 2.7 min (bands at 96 k-points) on 16 vCPUs, summing to 6.4 min.", "PBEsol+U DFPT permittivity and Born charges with their ground state (50 atoms, 32 k-points, spin-polarised): 17 min on 16 vCPUs (AMD EPYC).", "phono3py and FourPhonon, phonon Boltzmann transport with three-phonon scattering and randomly sampled four-phonon processes, after a fit of force constants to given forces (50 atoms, 75 three-phonon q-points): 69 min on 16 vCPUs (Intel Xeon).", "Together these used 51 vCPU-hours and 2.4 min of an H100."]}}